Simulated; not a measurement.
{"formula": "Na5Al3F14", "space_group": "P4/mnc", "property": "lattice thermal conductivity", "of": {"temperature_K": 300}, "method": {"name": "harmonic phonons by finite displacements in r²SCAN", "program": "Our DFT code for the forces and phonopy 4.13 for the interpolation, with our own scripts for the force constants and sums", "known_error": "In our tests of r²SCAN, 11 of 136 crystals with a measured structure had an imaginary mode, and in 7 crystals whose lowest mode was at 20i to 73i cm⁻¹, VASP's lay within 9 cm⁻¹ of it."}, "notes": ["The remaining notes are on the crystal's structure and ground state.", "The gap of a halide in r²SCAN is typically 25 to 35% too narrow, by our tests."], "caution": "Some of these results are doubtful; see the notes after them.", "values": {"conductivity_W_per_m_K": null}, "structure": {"cell": {"a": 6.952, "c": 10.375}, "sites": [["Na", "2a", 0, 0, 0], ["Na", "8g", 0.2199, 0.7199, 0.25], ["Al", "2b", 0, 0, 0.5], ["Al", "4c", 0, 0.5, 0], ["F", "4e", 0, 0, 0.3272], ["F", "8h", 0.2522, 0.5735, 0], ["F", "16i", 0.0413, 0.3197, 0.1207]], "relaxed_in": "r²SCAN", "starting_structure": "a measured one from the Crystallography Open Database"}, "ground_state": {"method": "r²SCAN", "program": "our DFT code", "energy_above_hull_meV_per_atom": 0, "magnetic_order": "none"}, "notes_on_the_results": {"notes": ["No conductivity was calculated, since the Boltzmann equation needs every phonon to be real.", "There are imaginary modes at 1 of the 6 wavevectors that were calculated. The lowest calculated mode is 31i cm⁻¹ at Γ. It has 85% of its kinetic energy on F and 15% on Na. F moves furthest. So the crystal would distort at 0 K, unless zero-point motion prevents it. Heat can make such a structure stable, which harmonic phonons can't show."]}, "run_times": {"this_property": ["Our DFT code, r²SCAN single point (44 atoms, 32 k-points): 23 s on 4 vCPUs (AMD EPYC).", "Our DFT code, r²SCAN single point, 88 runs: from 10 s (44 atoms, 32 k-points) to 53 s (88 atoms, 16 k-points) on 16 vCPUs, summing to 38 min.", "Our DFT code, r²SCAN DFPT permittivity and Born charges with their ground state (44 atoms, 36 k-points, further k-points of its own for the field's response): 18 s on 16 vCPUs (AMD EPYC).", "phonopy, phonon spectrum and thermal properties from given force constants (44 atoms): 8 s on 4 vCPUs (AMD EPYC).", "phonopy, phonon density of states from given force constants (44 atoms): 3 s on 4 vCPUs (AMD EPYC).", "Together these used 10 vCPU-hours."]}}